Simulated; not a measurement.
{"formula": "C8H8Br2CdN2S2", "space_group": "P-1", "property": "relaxed structure and formation energy", "method": {"name": "r²SCAN+rVV10", "program": "dft", "known_error": "On molecular and organic crystals with hydrogen in our tests, none with a Hubbard U, it put 14 formation energies 0.1 eV per atom below their measured enthalpies, and made volumes 5% too small, on average. Its competing phases and elements may have used any of our builds. Put on one zero, their energies agreed within 0.13 meV per atom in nine of ten, but about one magnetic run in fifty ended in another state."}, "notes": ["DFT took every step of the relaxation. No distortion of lower symmetry was looked for, except any that an order of spins or orbitals brings, so the crystal may be unstable against one.", "The hull is built from a list of measured and predicted phases of these elements, in the same method. Most of those were relaxed by a learned potential and then loosely by DFT, which in a few left the potential's cell as it was.", "The formation energy leaves out zero-point energy, which matters with so much hydrogen.", "An organic compound can lie far above the hull and still keep, since its bonds change only over high barriers.", "The groups are judged by their atoms' distances, and leave out bonds to metals.", "A label such as N1 counts that element's sites, in the structure's order.", "Our list of phases has no other structure of this formula, so none was compared.", "The gap in r²SCAN+rVV10 is typically 20 to 30% too narrow, by our tests."], "structure": {"cell": {"a": 7.046, "b": 9.558, "c": 10.312, "alpha": 112.46, "beta": 105.51, "gamma": 93.35}, "sites": [["N", "2i", 0.2266, 0.3123, 0.2114], ["N", "2i", 0.2548, 0.1426, 0.9282], ["H", "2i", 0.0586, 0.5549, 0.3865], ["H", "2i", 0.2494, -0.0142, 0.5747], ["H", "2i", 0.2409, 0.5634, 0.5484], ["H", "2i", 0.2421, 0.8329, 1.0066], ["H", "2i", 0.2772, -0.0079, 0.2687], ["H", "2i", 0.1403, 0.149, 0.6523], ["H", "2i", 0.3132, 0.6172, 0.4187], ["H", "2i", 0.4021, 0.1664, 0.7047], ["Cd", "2i", 0.25, 0.409, 0.0267], ["C", "2i", 0.2102, 0.5375, 0.4315], ["C", "2i", 0.2304, 0.3766, 0.3499], ["C", "2i", 0.2447, 0.1598, 0.1687], ["C", "2i", 0.2627, 0.1069, 0.2767], ["C", "2i", 0.2487, 0.0704, 0.02], ["C", "2i", 0.2486, 0.9155, 0.9589], ["C", "2i", 0.2579, 0.0456, 0.7981], ["C", "2i", 0.2627, 0.0878, 0.6747], ["S", "2i", 0.2583, 0.2517, 0.4351], ["S", "2i", 0.256, 0.8605, 0.7834], ["Br", "2i", 0.1496, 0.6866, 0.1643], ["Br", "2i", 0.3445, 0.5103, 0.825]], "relaxed_in": "r²SCAN+rVV10", "before_relaxation": {"source": "a measured one from the Crystallography Open Database", "space_group": "P-1", "cell": {"a": 7.194, "b": 9.577, "c": 10.422, "alpha": 112.71, "beta": 104.15, "gamma": 92.68}, "sites": [["N", "2i", 0.228, 0.3162, 0.2045], ["N", "2i", 0.2621, 0.146, 0.924], ["H", "2i", 0.0985, 0.5683, 0.3779], ["H", "2i", 0.17, 0.0314, 0.5911], ["H", "2i", 0.2146, 0.5585, 0.5218], ["H", "2i", 0.2429, 0.8522, 0.9996], ["H", "2i", 0.2563, 0.0082, 0.2522], ["H", "2i", 0.2793, 0.1955, 0.7013], ["H", "2i", 0.3258, 0.6054, 0.429], ["H", "2i", 0.3972, 0.0612, 0.6489], ["Cd", "2i", 0.2532, 0.4132, 0.0242], ["C", "2i", 0.2152, 0.5421, 0.425], ["C", "2i", 0.2255, 0.3786, 0.3421], ["C", "2i", 0.2403, 0.1611, 0.1617], ["C", "2i", 0.2485, 0.1092, 0.2653], ["C", "2i", 0.2498, 0.0726, 0.0151], ["C", "2i", 0.2501, 0.9176, 0.9536], ["C", "2i", 0.2673, 0.0479, 0.7979], ["C", "2i", 0.28, 0.0876, 0.6735], ["S", "2i", 0.2426, 0.2524, 0.4237], ["S", "2i", 0.2653, 0.8625, 0.7818], ["Br", "2i", 0.1364, 0.685, 0.1537], ["Br", "2i", 0.356, 0.5093, 0.8271]]}}, "values": {"formation_energy_eV_per_atom": -0.159, "energy_above_hull_meV_per_atom": 222, "cohesive_energy_eV_per_atom": 4.52, "band_gap_eV": 3.05, "gap_is_direct": false, "least_direct_gap_eV": 3.11, "density_g_per_cm3": 2.56, "volume_Å3_per_atom": 13.22, "magnetic_order": "none", "covalent_groups_of_non_metals_per_formula_unit": {"C8H8N2S2": 1}, "dimensions_of_bonding": 1, "is_polar": false, "nearest_neighbours_Å": {"H–C": 1.08, "N–C": 1.31, "C–C": 1.37, "C–S": 1.7, "N–Cd": 2.36, "H–Br": 2.69, "Cd–Br": 2.73}, "neighbours": {"N1 and N2": "2 C at 1.31 to 1.38 Å (112° apart) and 1 Cd at 2.36 to 2.45 Å", "H1, H2, H3, H4, H5, H6, H7 and H8": "1 C at 1.08 to 1.09 Å", "Cd": "2 N at 2.36 and 2.45 Å (72° apart) and 4 Br at 2.73 to 2.83 Å [CdN₂Br₄ octahedron, angles 72 to 105°]", "C1 and C8": "3 H at 1.09 Å and 1 C at 1.48 Å", "C2 and C7": "1 N at 1.31 Å, 1 C at 1.48 Å (N–C–C 125 to 127°) and 1 S at 1.72 Å", "C3 and C5": "2 C at 1.37 to 1.45 Å and 1 N at 1.37 to 1.38 Å", "C4 and C6": "1 H at 1.08 Å, 1 C at 1.37 Å and 1 S at 1.70 Å (C–C–S 110°)", "S1 and S2": "2 C at 1.70 to 1.72 Å (91° apart)", "Br1": "2 H at 2.69 and 2.70 Å (bonded to other atoms) and 2 Cd at 2.73 and 2.83 Å (Cd–Br–Cd 93°)", "Br2": "2 Cd at 2.76 and 2.81 Å (95° apart)"}, "lowest_mixture_of_other_formulas": [{"formula": "NH4Br", "space_group": "P-43m", "share_of_atoms": 0.522, "formation_energy_eV_per_atom": -0.6, "structure_is_from": "the Materials Project"}, {"formula": "C", "share_of_atoms": 0.348}, {"formula": "CdS", "space_group": "P6_3mc", "share_of_atoms": 0.087, "formation_energy_eV_per_atom": -0.786, "structure_is_from": "the Materials Project"}, {"formula": "S", "share_of_atoms": 0.043}], "energy_above_that_mixture_meV_per_atom": 222}, "measured": ["The calculation began from the structure of COD 2230709 (Abedi and Rezaei, Acta Crystallographica E, 2011, doi:10.1107/S1600536811020861).", "Measured: volume 13.79 Å³/atom (298 K, diffraction)."], "notes_on_the_results": {"notes": ["Through its 2 N and 4 Br, Cd shares edges with 2 Cd. That count leaves out C and S.", "The strongest bonds, judged by their lengths, form chains, and the shortest contact between those is H–Br at 2.69 Å. Between atoms other than H it is C–C at 3.30 Å.", "The formation energy is relative to N₂ molecules, H₂ molecules, hcp Cd, graphite, orthorhombic S₈ and solid Br₂.", "No moments survive from a start with parallel spins.", "The band gap is indirect, from a point near k = (0.39, 0.16, −0.46) to the zone-boundary point k = (0.5, 0, 0). The least direct gap lies at the zone-boundary point k = (0.5, 0, 0). Here k is in the reciprocal axes of the conventional cell."]}, "run_times": {"relaxation_and_ground_state": ["The learned potential PET-MAD, first guess at the structure, which DFT may not use (46 atoms): 37 s on 4 vCPUs (AMD EPYC).", "r²SCAN+rVV10 single point, 2 runs (46 atoms, spin-polarised): 11 s (16 k-points) and 15 s (18 k-points) on 16 vCPUs (AMD EPYC).", "r²SCAN+rVV10 relaxation, 5 runs (46 atoms): from 27 s (80 k-points, 2 steps) to 46 s (18 k-points, 13 steps) on 16 vCPUs (AMD EPYC), summing to 3.2 min.", "r²SCAN+rVV10 single point with band energies, 3 runs (46 atoms, 16 k-points): from 10 s (bands at 15 k-points) to 31 s (bands at 78 k-points) on 16 vCPUs (AMD EPYC), summing to 65 s.", "Together these used 78 vCPU-minutes."]}}